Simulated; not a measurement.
{"property": "adsorption energy", "adsorbate": "N2H4", "adsorbate_name": "hydrazine", "adsorbate_formula": "H4N2", "surface": "α-cristobalite SiO₂(101) with 4.9 single silanols per nm²", "series": ["Adsorption of the hydrazines on α-cristobalite SiO₂(101) with 4.9 single silanols per nm², changing the alkyl groups", "Adsorption of N2H4 on hydroxylated crystalline oxides, changing the oxide", "Adsorption of N2H4 on hydroxylated SiO₂, changing its form and face", "Adsorption of N2H4 on the metals, nitrides and oxides that meet in selective deposition, changing the surface", "Adsorption of N2H4 on α-cristobalite SiO₂(101), changing how the surface is ended"], "definition": "The energy of the slab with one adsorbate, less those of the relaxed clean slab and the free adsorbate, so that a negative one means binding. It has no zero-point, thermal or spin–orbit term.", "method": "Plane-wave PAW DFT, with a dipole correction and Gaussian smearing of 0.01 eV, extrapolated to none. r²SCAN+rVV10 relaxed the slabs at a cutoff of 570 eV with the Γ point. rev-vdW-DF2, RPBE-D3, HSE06-D3 and ωB97M-V are self-consistent single points on those structures, at 510 eV (570 for ωB97M-V). D3 is the dftd3 library's, with zero damping for RPBE and Becke–Johnson damping for HSE06. The free adsorbate is in a box, at Γ. The DFT code's cutoffs are the middle of a smooth edge, and its single points have its search for lower electronic states. The slab's runs have no spin, and that with the adsorbate was tested for a magnetic state.", "slab": "The slab was cut from the bulk crystal, with two sheets of tetrahedra. Its lowest layers are held at the bulk's places, and their cut bonds are capped with H. Its top was annealed with the learned potential PET-MAD-S 1.6, and r²SCAN+rVV10 then chose among several forms. Its cell has 64 O, 32 Si and 16 H, and one adsorbate on one side, which is 0.61 per nm².", "search": "The learned potential PET-MAD with D3 proposed poses from 80 starts and 48 further moves. DFT took a few steps in 10 trials, and went on to relax 4. The search was for the whole molecule, and didn't look for its reactions, whose products may lie much lower. Starts were put in contact, so a barrier may lie between the gas and a structure here.", "known_errors": "Against 14 measured energies of small molecules on hydroxylated silica, r²SCAN+rVV10 failed our check. It missed them by 0.51 eV on average (95% of their mean), mostly binding too strongly, and changes between like cases by 0.30 eV (326%). The other methods' errors in the energies were 83% in rev-vdW-DF2, 78% in RPBE-D3, 101% in HSE06-D3 and 93% in ωB97M-V. All but one of those cases set a powder against the best site of a small patch of glass, which has deep hollows and strained Si. They leave out additions across a Si–O bond, by a rule made after the first results. On quartz, the one crystal, r²SCAN+rVV10's error was 5%. In 76 adsorptions of molecules on silicon and, less often, its oxide and nitride, mostly weak ones, the mean differences from our values corrected to CCSD(T) were 8% (0.05 eV) for r²SCAN+rVV10, 10% for rev-vdW-DF2, 12% for ωB97M-V, 15% for RPBE-D3 and 17% for HSE06-D3. In 70 random cases, two searches that were at least as thorough as this one differed by over 0.05 eV in five (by up to 1.2 eV, or about 50%), and in a sixth only one of them found a minimum with the molecule whole. So a lower structure is missed in a few per cent or more. In 25 cases, 1.3 to 2 times the area moved the energy by 0.02 eV on average (1%), and 0.19 at most. In 27 cases on nine crystalline faces, a slab half as thick again moved it by 0.01 eV on average (1%) and 0.08 at most, but on rutile TiO₂(110) the thickness moved it by up to 0.3 eV (12%).", "adsorption_energy_eV": {"r²SCAN+rVV10": -0.93, "rev-vdW-DF2": -0.9, "RPBE-D3": -0.82, "HSE06-D3": -0.91, "ωB97M-V": -0.83}, "agreement": "The 5 functionals agree on the sign. They span 0.11 eV, or 12% of r²SCAN+rVV10's value.", "log10_of_the_desorption_rate_per_s": {"about": "Only an estimate, which takes the binding energy for the barrier. Its prefactor of 1e15 per second is assumed, and could be off by two or three powers of ten. Each 0.1 eV of error in the energy is about another, and r²SCAN+rVV10 mostly binds too strongly, so the true rate is probably higher, and may lie outside the range. A reaction may come first.", "150 °C": {"r²SCAN+rVV10": 4, "range_over_the_functionals": [4, 5]}, "300 °C": {"r²SCAN+rVV10": 7, "range_over_the_functionals": [7, 8]}}, "in_r²SCAN+rVV10": {"geometry": {"about": "A bond here is a distance within 0.4 Å of the sum of two covalent radii, or 0.3 Å with H.", "binding": "No atom of it is within bonding distance of the surface. It donates 1 hydrogen bond and accepts 2 hydrogen bonds.", "hydrogen_bonds_ang": [{"surface O–H···N": 1.72}, {"surface O–H···N": 1.73}, {"adsorbate N–H···O": 2.15}], "height_of_its_lowest_N_over_the_outermost_O_ang": 1.23, "its_most_changed_bonds_free_and_adsorbed_ang": {"N–H": [[1.011, 1.016], [1.015, 1.017], [1.011, 1.013], [1.015, 1.016]], "N–N": [[1.434, 1.435]]}, "largest_move_in_the_slab_but_for_H_ang": {"O": 0.48}, "shortest_distance_to_its_periodic_images_ang": 10.63}, "parts_of_the_energy_eV": {"straining_the_slab": 0.3, "straining_the_adsorbate": 0.04, "joining_the_two_in_those_shapes": -1.27}, "rVV10's_term_within_the_whole_eV": -0.14, "bader_charges_e": {"net_on_the_adsorbate's_atoms": 0.12, "at_its_closest_bonds_before_and_after": {"surface H (which had bonds to 1 O)": [0.62, 0.64], "adsorbate N (which had bonds to 2 H and 1 N)": [-0.69, -0.72], "adsorbate H (which had bonds to 1 N)": [0.36, 0.41], "surface O (which had bonds to 2 Si)": [-1.68, -1.68]}}, "dipole_of_the_free_adsorbate_debye": 1.91, "shift_of_the_vacuum_level_on_adsorption_eV": -0.65, "vibrations": {"about": "Harmonic and unscaled. The slab is fixed. Modes against the surface are rough, and those under 100 cm⁻¹ aren't listed.", "free_per_cm": [3555, 3549, 3451, 3439, 1686, 1671, 1332, 1302, 1119, 990, 799, 427], "adsorbed_per_cm": [3562, 3511, 3447, 3424, 1668, 1643, 1391, 1289, 1136, 1088, 946, 578, 403, 246, 211, 171, 138, 110], "change_of_zero_point_energy_on_adsorption_eV": 0.1}, "other_relaxed_structures": [{"binding": "No atom of it is within bonding distance of the surface. It donates 1 hydrogen bond and accepts 1 hydrogen bond.", "energy_from_the_same_zero_eV": -0.91}, {"binding": "No atom of it is within bonding distance of the surface. It accepts 1 hydrogen bond.", "energy_from_the_same_zero_eV": -0.86}], "structure": {"about": "In Å, from the slab's nearest atom, with z along the outward normal.", "cell_ang": [[12.857, 0.0, 0.0], [-2.052, 12.692, 0.0], [0.0, 0.0, 25.0]], "adsorbate": ["N 1.38 -0.82 0.61", "N 1.04 -2.18 0.95", "H 2.04 -0.43 1.28", "H 1.86 -0.87 -0.29", "H 0.46 -2.15 1.78", "H 1.88 -2.72 1.14"], "nearest_atoms_of_the_slab": ["H 0.00 0.00 0.00", "H 0.09 -2.92 -0.29", "O 2.14 -1.40 -2.36", "O 3.35 -3.01 -0.63", "H 3.32 -3.98 -0.67", "O -0.72 0.43 -0.55", "O -0.60 -3.31 -0.88", "Si 3.49 -2.25 -2.07", "O 4.72 -1.21 -1.98", "Si 0.94 -1.39 -3.46", "Si -0.32 1.01 -1.99", "O 0.97 2.00 -1.93", "O -0.03 -0.16 -3.09"]}}, "orbital_levels_from_the_vacuum_eV": {"about": "A thin slab's edges differ from a thick crystal's, and may be those of either face. An empty level within 1.2 eV of the vacuum is left out.", "r²SCAN+rVV10": {"clean_slab_over_the_whole_zone": {"highest_filled": -8.31, "lowest_empty": -1.59}, "free_adsorbate": {"highest_filled": -6.03}, "with_the_adsorbate_on_the_mesh": {"highest_filled": -6.91, "shares_of_those_on_the_adsorbate": [0.77]}}, "HSE06": {"clean_slab_over_the_whole_zone": {"highest_filled": -9.17, "lowest_empty": -1.4}, "free_adsorbate": {"highest_filled": -6.9}, "with_the_adsorbate_on_the_mesh": {"highest_filled": -7.72, "shares_of_those_on_the_adsorbate": [0.78]}}}, "runs_below": "They are those on the slab with its adsorbate, and any that ran out of memory. The references' had like inputs, and are left out with their warnings. The first steps were stopped after six on purpose, which the DFT code can call a failure.", "run_times": ["search for poses with the learned potential PET-MAD-S 1.6.0 and D3 (118 atoms): 1,363 s on 16 vCPUs (AMD EPYC).", "r²SCAN+rVV10 first steps from several poses in the DFT code, 3 runs (118 atoms): 122 to 285 s each on 8 vCPUs (AMD EPYC).", "r²SCAN+rVV10 relaxation, 4 runs (118 atoms): 63 to 137 s each on 8 vCPUs (AMD EPYC).", "r²SCAN+rVV10 forces at displaced structures, for vibrations, in the DFT code (118 atoms): 1,117 s on 8 vCPUs (AMD EPYC).", "r²SCAN+rVV10 single point, 3 runs (118 atoms): 86 to 165 s each on 8 vCPUs (AMD EPYC).", "rev-vdW-DF2 and RPBE single points (118 atoms): 37 s on 8 vCPUs (AMD EPYC).", "HSE06 single point (118 atoms): 18 s on one H200.", "ωB97M-V single point (118 atoms): 19 s on one H200."]}